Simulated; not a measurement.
{"formula": "Ba2YTaO6", "space_group": "I4/m", "property": "lattice thermal conductivity", "of": {"temperature_K": 600}, "method": {"name": "the phonons' Boltzmann equation with three-phonon, four-phonon and isotope scattering, and wave-like tunnelling between branches, on forces from r²SCAN", "program": "The DFT code, phono3py 4.13 and FourPhonon 1.3, with our own scripts for the force constants", "known_error": "In our tests near 300 K, some in PBEsol, crystals that were too anharmonic for this method or had imaginary modes came out at 0.3 to 4 times the measured value."}, "notes": ["The crystal is taken as perfectly ordered, and any mixing of its elements on one kind of site, as in a solid solution, would usually lower the conductivity, and greatly if their masses differ widely.", "An element's sites are numbered in the order in which the structure lists them.", "Wavevectors q are in the reciprocal axes of the conventional cell.", "The values leave out spin–orbit coupling.", "The remaining notes are on the crystal's structure and ground state.", "In a wide-gap oxide of Ti, V, Nb, Ta, Mo or W, the gap in r²SCAN is typically 0 to 15% below the measured edge of absorption, by our tests."], "caution": "Some of these results are doubtful; see the notes after them.", "structure": {"cell": {"a": 5.965, "c": 8.48}, "sites": [["Ba", "4d", 0, 0.5, 0.25], ["Y", "2a", 0, 0, 0], ["Ta", "2b", 0, 0, 0.5], ["O", "4e", 0, 0, 0.2645], ["O", "8h", 0.2394, 0.29, 0]], "relaxed_in": "r²SCAN", "starting_structure": "a calculated one from the Materials Project"}, "values": {"conductivity_W_per_m_K": null}, "ground_state": {"method": "r²SCAN", "program": "dft", "energy_above_hull_meV_per_atom": 0, "magnetic_order": "none"}, "notes_on_the_results": {"notes": ["The conductivity isn't settled, since at 600 K the calculated widths of its phonons are on average 10.8% of their frequencies, and we trust this perturbation theory only up to 8%. Without four-phonon scattering, whose calculated rates are unsure once they are so high, the mean width would be 6.9%. The fitted force constants give no imaginary phonon.", "The solution itself came to 1.27 W/(m K), as a mean over directions. That and the figures below may be far off, and count as no values. In our tests, crystals that were too anharmonic mostly came out at 0.4 to 0.9 times their measured conductivities, but CuI at 4 times. The force constants were fitted to the forces in 128 randomly displaced supercells, with Born charges found by perturbation theory with r²SCAN.", "By direction, the solution came to 1.26 W/(m K) in the plane of a and b, and 1.31 along c.", "The heat capacity is 2.60 MJ/(m³ K). In displacements as large as classical thermal motion's, the cubic forces are 19% of the harmonic ones. The strongest bonds set that figure, which says little of a loosely held atom. Over all the modes, most of which carry little heat, the phonons' widths are on average 10.8% of their frequencies, and would be 6.9% without four-phonon scattering. Four-phonon collisions make 34% of the scattering of those that carry the heat.", "Half of the heat is carried by phonons below 128 cm⁻¹, and nine tenths below 344, in a spectrum that reaches 811 and whose widest gap runs from 421 to 510. Half is carried by free paths of over 0.70 nm, in modes that hold 12% of the heat capacity. Half is carried by phonons that are faster than 2.2 km/s, and half by those that live longer than 0.32 ps. These medians follow whichever modes still carry the heat, so more scattering can raise them.", "By frequency, in steps of 50 cm⁻¹ from zero, the shares of the heat are 15, 22, 24, 7, 10, 7, 6, 4 and 2%, with 4% above 450. By branch, counted from the lowest at each wavevector, the first 6 carry 9, 15, 3, 6, 2 and 2%, and the other 24 together 63%.", "These are the 8 modes with the largest shares of the heat on this mesh of 810 wavevectors, each with its number of equivalent wavevectors, its frequency, speed and lifetime, and their joint share: branch 2 at q = (1/9, 0, 0), ×4, 23 cm⁻¹, 3.6 km/s, 5.1 ps, 2.2%; branch 4 at q = (1/9, 0, 0), ×4, 36 cm⁻¹, 5.7 km/s, 1.7 ps, 1.8%; branch 2 at q = (1/9, 1/9, 0), ×4, 28 cm⁻¹, 3.0 km/s, 4.5 ps, 1.2%; branch 1 at q = (1/9, 0, 1/5), ×8, 32 cm⁻¹, 3.1 km/s, 1.7 ps, 1.1%; branch 4 at q = (1/9, 1/9, 0), ×4, 53 cm⁻¹, 5.5 km/s, 1.2 ps, 1.1%; branch 3 at q = (0, 0, 1/5), ×2, 48 cm⁻¹, 5.5 km/s, 1.1 ps, 0.8%; branch 2 at q = (1/9, 0, 1/5), ×8, 33 cm⁻¹, 3.0 km/s, 1.0 ps, 0.6%; branch 2 at q = (1/9, 1/9, 1/5), ×8, 40 cm⁻¹, 2.9 km/s, 1.3 ps, 0.6%. The modes nearest Γ also stand for the longer waves that the mesh misses, so their shares, and those of the lowest frequencies, depend on the mesh. The four-phonon rates are sampled at random, so the lifetime and share of a mode that is scattered mostly that way can be far off.", "It would be 36% higher without four-phonon scattering, the same with one isotope of each element, and 2% lower by relaxation times, which treat every collision as resisting the flow. Tunnelling between modes gives 46% of it, or 0.59 W/(m K), which is left out of the shares of the heat above. Our own correction for the longest sound waves, which phono3py's mesh samples poorly, gives 3% of the conductivity. In grains of 100 nm, whose walls scatter every phonon, it is 1.26 W/(m K), or 99% as much. Of the heat in those grains, tunnelling aside, half is carried below 129 cm⁻¹ and nine tenths below 345, and the lowest three branches carry 26%. With the bulk crystal's tunnelling, the conductivity within such a grain is 1.24 W/(m K) along a, 1.24 along b and 1.29 along c. Tunnelling isn't calculated again for the mean values without four-phonon scattering, with one isotope of each element and in grains, but is held at 0.59 W/(m K).", "By the fitted force constants, the lowest optical mode at Γ is 17 cm⁻¹, with 98% of its kinetic energy on O (52% on O1 and 47% on O2); and the lowest mode of the waves that double the cell, at q = (1/2, 1/2, 0), is 61 cm⁻¹, with 61% of its kinetic energy on O (31% on O1 and 30% on O2) and 39% on Ba. Under 40 cm⁻¹ the fit can be off by tens of cm⁻¹, and can hide a weak instability.", "At 600 K its phonons are strongly damped. Heat then also shifts their frequencies, which is left out, and can change the value by a third or more.", "A separate calculation of its harmonic spectrum, by frozen waves, found no imaginary mode at its own wavevectors."]}, "run_times": {"this_property": ["Drawing of randomly displaced supercells: 2 s on 4 vCPUs (AMD EPYC).", "r²SCAN single point, 116 runs: from 7 s (30 atoms, 4 k-points) to 25 s (40 atoms, 2×2×2 k-mesh) on 4 vCPUs (AMD EPYC), summing to 31 min.", "r²SCAN single point, 16 runs (50 atoms): from 7 s to 12 s (both of those: 2×2×2 k-mesh) on 16 vCPUs (AMD EPYC), summing to 2.8 min.", "r²SCAN DFPT permittivity and Born charges with their ground state (10 atoms, 4×4×4 k-mesh, further k-points of its own for the field's response): 5 s on 16 vCPUs (AMD EPYC).", "phono3py and FourPhonon, phonon Boltzmann transport with three-phonon scattering and randomly sampled four-phonon processes, after a fit of force constants to given forces (10 atoms, 810 three-phonon q-points): 3.5 min on 16 vCPUs (AMD EPYC).", "Together these used 3.8 vCPU-hours."]}}